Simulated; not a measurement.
{"formula": "SnIrTe4", "space_group": "C2/m", "property": "relaxed structure and formation energy", "method": {"name": "r²SCAN+rVV10", "program": "dft", "known_error": "On layered crystals in our tests, it missed measured formation enthalpies by 0.08 eV per atom and volumes by 1.9% on average. Its competing phases and elements may have used any of our builds. Put on one zero, their energies agreed within 0.13 meV per atom in nine of ten, but about one magnetic run in fifty ended in another state."}, "notes": ["A learned potential took the relaxation's first steps, and DFT finished it. No distortion of lower symmetry was looked for, except any that an order of spins or orbitals brings, so the crystal may be unstable against one.", "The values with spin–orbit coupling rest on a further run, with no atom moved. All the others leave it out.", "The hull is built from a list of measured and predicted phases of these elements, in the same method. Most of those were relaxed by a learned potential and then loosely by DFT, which in a few left the potential's cell as it was.", "In our tests the cohesive energies of 22 transition metals missed by 0.4 eV per atom on average, and a compound carries its elements' errors in proportion.", "The states at the Fermi level are averaged over about 0.1 eV.", "A label such as Te1 counts that element's sites, in the structure's order.", "Our list of phases has no other structure of this formula, so none was compared."], "structure": {"cell": {"a": 13.19, "b": 4.08, "c": 7.212, "beta": 120.82}, "sites": [["Sn", "2a", 0, 0, 0], ["Ir", "2d", 0, 0.5, 0.5], ["Te", "4i", 0.1245, 0, 0.7613], ["Te", "4i", 0.3623, 0, 0.6698]], "relaxed_in": "r²SCAN+rVV10", "before_relaxation": {"source": "a calculated one from the Alexandria database", "space_group": "C2/m", "cell": {"a": 13.3, "b": 4.124, "c": 7.308, "beta": 120.46}, "sites": [["Sn", "2a", 0, 0, 0], ["Ir", "2d", 0, 0.5, 0.5], ["Te", "4i", 0.1228, 0, 0.7563], ["Te", "4i", 0.3617, 0, 0.6688]]}}, "values": {"formation_energy_eV_per_atom": -0.253, "energy_above_hull_meV_per_atom": 32, "cohesive_energy_eV_per_atom": 3.77, "band_gap_eV": 0.0, "states_at_fermi_level_per_eV_per_atom": 0.42, "unenhanced_sommerfeld_coefficient_mJ_per_K2_per_mol_of_atoms": 0.98, "density_g_per_cm3": 8.18, "volume_Å3_per_atom": 27.78, "magnetic_order": "none", "formation_energy_with_spin_orbit_eV_per_atom": -0.248, "band_gap_with_spin_orbit_eV": 0.0, "states_at_fermi_level_with_spin_orbit_per_eV_per_atom": 0.36, "dimensions_of_bonding": 2, "is_polar": false, "nearest_neighbours_Å": {"Ir–Te": 2.66, "Sn–Te": 2.93}, "neighbours": {"Sn": "6 Te (2 at 2.93 and 4 at 2.95 Å) [SnTe₆ octahedron, angles 80 to 100°]", "Ir": "6 Te (2 at 2.66 and 4 at 2.69 Å) [IrTe₆ octahedron, angles 81 to 99°]", "Te1": "2 Ir at 2.69 Å and 1 Sn at 2.93 Å", "Te2": "1 Ir at 2.66 Å and 2 Sn at 2.95 Å"}, "lowest_mixture_of_other_formulas": [{"formula": "IrTe3", "space_group": "P2_1/c", "share_of_atoms": 0.617, "formation_energy_eV_per_atom": -0.284, "structure_is_by_analogy": true}, {"formula": "Sn4Te5", "space_group": "P-3m1", "share_of_atoms": 0.333, "formation_energy_eV_per_atom": -0.26, "structure_is_by_analogy": true}, {"formula": "Sn3Ir2Te3", "space_group": "R-3", "share_of_atoms": 0.049, "formation_energy_eV_per_atom": -0.453, "structure_is_from": "the Materials Project"}], "energy_above_that_mixture_meV_per_atom": 32}, "notes_on_the_results": {"notes": ["Through its 6 Te, Sn shares edges with 2 Sn and 4 Ir. Through its 6 Te, Ir shares edges with 4 Sn and 2 Ir.", "The strongest bonds, judged by their lengths, form layers, and the shortest contact between those is Te–Te at 3.39 Å.", "The formation energy is relative to grey Sn, fcc Ir and trigonal Te.", "No lower state came from starting with parallel spins."]}, "run_times": {"relaxation_and_ground_state": ["The learned potential PET-MAD, first guess at the structure, which DFT may not use (6 atoms): 12 s on 4 vCPUs (Intel Xeon).", "r²SCAN+rVV10 single point, 2 runs (6 atoms): 8 s (54 k-points, spin-polarised) and 9 s (200 k-points, light settings) on 4 vCPUs (AMD EPYC).", "r²SCAN+rVV10 single point, 2 runs (6 atoms, 200 k-points, spin-polarised, light settings): 7 to 9 s each on 16 vCPUs (AMD EPYC).", "r²SCAN+rVV10 relaxation, 2 runs (6 atoms): 15 s (225 k-points, 8 steps) and 24 s (540 k-points, 6 steps) on 16 vCPUs (AMD EPYC).", "r²SCAN+rVV10 single point with band energies (6 atoms, 300 k-points, bands at 386 k-points): 14 s on 16 vCPUs (AMD EPYC).", "r²SCAN+rVV10 single point with density of states (6 atoms, 135 k-points, 1,080-point k-mesh for the density of states): 11 s on 16 vCPUs (AMD EPYC).", "r²SCAN+rVV10+SOC single point with density of states (6 atoms, 135 k-points, 1,080-point k-mesh for the density of states): 29 s on 16 vCPUs (AMD EPYC).", "Together these used 31 vCPU-minutes."]}}